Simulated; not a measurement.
{"film": "amorphous Al₂O₃", "gas": "H₂S", "bond": "Al–O", "reaction": "Al–O + H₂S → Al–SH + H–O", "method": "Plane-wave PAW DFT in VASP 6.6.1, at Γ, in fixed periodic cells with one molecule and no spin. The learned potential PET-MAD, with D3(BJ), proposed paths from each bond's roomiest sides, chose the bonds that DFT repeats, and chose the optimiser's steps. r²SCAN+rVV10 converged every minimum and saddle on its own forces at 400 eV, and relaxed down both sides of each saddle. Vibrations, and the energies that an outcome or a doubt quotes, are also at those settings. The other energies are single points at those structures, at 600 eV and with harder PAW datasets for most non-metals, in r²SCAN+rVV10, r²SCAN, rev-vdW-DF2 and PBE0-D3(BJ), of which the last three may prefer other structures. The top and the products were also tried as a triplet and with opposed spins, in r²SCAN+rVV10.", "cells": "The film is modelled by 6 periodic cells, with no surface, which were chosen from 8 for a low energy and a wide gap. First the learned potential PET-MAD-S 1.6 quenched them from the melt at a median of about 60 K/ps, with springs to keep hot anions from pairing. r²SCAN, in an earlier build of our DFT code, then aged each by keeping whichever of over 100 local disturbances lowered it, and r²SCAN+rVV10 relaxed it to zero stress. This record uses 3 of them, with their atoms relaxed again in VASP.", "atoms_in_a_cell": {"Al": 44, "O": 66}, "check_against_measurements": "These reactions missed our check against the literature, which is thin, and covers only H₂O and H₂ at Si–O, Ge–O, Si–Si and Si–N. With zero-point energies, r²SCAN+rVV10's lowest energies of reaction were 0.5 to 1.6 eV under four measured enthalpies, in silica, a sodium silicate and amorphous silicon, with one sign right. That mean error of 1.1 eV, or 530% of their size, misses both our first mark of 35% and the looser 0.3 eV that replaced it. Looking afterwards, we found each measured value between our lowest and typical ones, so these quickly made cells' most strained bonds are probably weaker than those that such measurements see. Only two of three measured orders were right, as H₂ came out harder to free from silicon than from its nitride. Two barriers met their mark of 25% on average, which says little: H₂'s release from silicon was 36% too high, and SiO₂'s typical barrier for H₂O matched a value that a model only extrapolates from the growth of cracks.", "known_errors": "In 14 such reactions of small molecules, all four functionals put the top too low against CCSD(T), by 0.16 to 0.23 eV on average (12 to 18%). So their agreement doesn't bound the error, and a rate may be 10³ to 10⁴ times too high at 25 °C, though tunnelling would raise the true one. Their energies of reaction were 0.03 to 0.05 eV off (4 to 8%). At 26 bonds in films, none of them a sulphide or selenide, our second DFT code agreed in r²SCAN+rVV10 to about 0.01 eV (1 to 2%). So did a 2×2×2 mesh, but for In₂O₃ and silicon's Si–Si, where it was 0.05 to 0.08 eV higher (3 to 13%). The search can miss the molecule's lowest pose near a bond, which leaves a barrier too low. The rest is by the learned potential. In a cell twice as wide, tops moved by 0.05 eV on average (3%) and products by 0.08 eV (13%), mostly down. The choice of random bonds leaves a typical value unsure by about 0.2 eV (11% of a top, and 27% of an energy of reaction), and a lowest value depends on these cells' few most strained bonds. The search is less sure in a film with a metal. In three of six such cases, twice the effort found a top or products 0.3 to 0.4 eV lower (about half the lowest values' mean size). It moved medians by up to 0.4 eV (45% of their mean size) for H₂O, and by up to 1.9 eV (160%) for HBr in Al₂O₃, so a large molecule's typical values in a dense film mean little.", "definitions": "The molecule H–Y splits across one of the film's bonds M–X, to give M–Y and X–H. Here M is Al, X is O, and Y is the molecule's S. At a metal, Y usually ends among several cations, of which M is only one and needn't be the nearest, so a film's different bonds can give much the same products. Energies over the free gas include the strain of making room in a cell of fixed volume, which a surface would spare, and which can outweigh the bonds' own energies in a dense film or for a large molecule. The molecule reacts alone, inside the film. A second molecule, a surface, a charge or a radical can lower the barrier greatly. Other reactions, as where H goes to an atom that isn't bonded to M, weren't searched, and may be easier or end lower. These products too may lie lower once they have moved further apart. The top is the path's highest saddle, and the barrier counts from the lowest minimum found before it, which is usually the intact molecule near the bond or bound to M. Its way through the film to that minimum isn't included, and may be the slower step. The potential also proposed other forms of the molecule and of the products near the path's two ends, and the ways between those and the path weren't followed. The energy of reaction is that of the products' lowest form found. Where the film relaxed lower once the gas was taken away, energies count from that. Rates are for one bond, by harmonic transition-state theory, with no tunnelling or back reaction. Only the molecule, M, X and X's own H vibrate, none more softly than 60 cm⁻¹. A prefactor goes with the barrier as given, and so holds the zero-point term. The rate at 1 bar is the rate once there times the chance that a molecule is there, in equilibrium with an ideal gas, and free energies have each gas at 1 bar. The film needn't last at these temperatures.", "search": "The cells have 610 such bonds. The potential searched 24 at random, and 24 more whose tops or products were their cell's lowest in a quicker look at the rest. At the random ones it found a saddle at 11, products that didn't last at 4, the molecule falling apart once it was put there at 4, no path at 4 and the molecule splitting at another bond first at 1. Those counts aren't DFT's.", "summary_eV": {"the lowest top over the free gas": {"r²SCAN+rVV10": 0.79, "r²SCAN": 1.21, "rev-vdW-DF2": 0.96, "PBE0-D3(BJ)": 0.56, "note": "Of the 5 bonds studied, the molecule falls apart with no barrier once it's put there at 1. The lowest start with no barrier lies about 5.5 eV over the free gas, in r²SCAN+rVV10. M and X stay bonded. The path's own end is only 0.19 eV under its top, so the way on to the products' lowest form may pass higher."}, "the barrier at the bond with the lowest top": {"r²SCAN+rVV10": 0.32, "r²SCAN": 0.31, "rev-vdW-DF2": 0.33, "PBE0-D3(BJ)": 0.31, "note": "Of the 5 bonds studied, the molecule falls apart with no barrier once it's put there at 1. M and X stay bonded. The path's own end is only 0.19 eV under its top, so the way on to the products' lowest form may pass higher."}, "the lowest energy of reaction": {"r²SCAN+rVV10": 0.09, "r²SCAN": 0.51, "rev-vdW-DF2": 0.32, "PBE0-D3(BJ)": -0.2, "note": "M and X stay bonded."}, "a typical top over the free gas": {"r²SCAN+rVV10": 4.32, "r²SCAN": 4.74, "rev-vdW-DF2": 4.39, "PBE0-D3(BJ)": 3.94, "note": "It's over 2 bonds. The potential found a path of this reaction's own at only 15 of 24 random bonds. Of the 3 typical bonds studied, the molecule falls apart with no barrier once it's put there at 1. M and X stay bonded at 2 of them. A doubt at one of them: With the gas taken from the path's start, the film relaxes to a form 0.14 eV over its first, so energies over the bare film may be too high by as much, and the barrier off by as much."}, "a typical barrier": {"note": "None is given at a metal, where it would mostly measure dragging a bound molecule from another cation to a crowded bond."}, "a typical energy of reaction": {"r²SCAN+rVV10": 3.22, "r²SCAN": 3.65, "rev-vdW-DF2": 3.34, "PBE0-D3(BJ)": 2.82, "note": "It's over 3 bonds. The potential found a path of this reaction's own at only 15 of 24 random bonds. M and X stay bonded at 3 of them. A doubt at one of them: With the gas taken from the path's start, the film relaxes to a form 0.90 eV over its first, so energies over the bare film may be too high by as much. A doubt at one of them: With the gas taken from the path's start, the film relaxes to a form 0.14 eV over its first, so energies over the bare film may be too high by as much, and the barrier off by as much."}}, "methods_agree_on": {"the sign of the lowest energy of reaction": false, "the sign of a typical energy of reaction": true, "the order of the bonds' tops": true, "the order of their energies of reaction": false}, "bonds": [{"cell": 2, "atoms_M_and_X": [35, 76], "chosen_for": "being typical", "outcome": "Once put beside the bond, the molecule falls apart with no barrier. It was let go from a structure that the potential had relaxed with the molecule held together, which is no minimum, and which r²SCAN+rVV10 at 400 eV puts about 5.5 eV over the free gas. The products' lowest form is 0.35 eV under the path's own end. M and X stay bonded in the products.", "over_the_free_gas_and_the_bare_film_eV": {"products": {"r²SCAN+rVV10": 3.58, "r²SCAN": 4.0, "rev-vdW-DF2": 3.85, "PBE0-D3(BJ)": 3.17}}, "r²SCAN+rVV10": {"zero-point_energies_to_add_eV": {"products": 0.19}, "bare_film": {"M's_neighbours_Å": "O 1.77, O 1.81, O 1.83, O 1.88, O 1.89", "X's_neighbours_Å": "Al 1.77, Al 1.79, Al 1.80", "angles_at_X_from_M_degrees": [127, 130], "distances_Å": {"M–X": 1.77}, "Bader_charges": {"M": 2.5, "X": -1.67}, "gap_at_Γ_eV": {"r²SCAN+rVV10": 4.36, "PBE0-D3(BJ)": 6.29}}, "products": {"distances_Å": {"M–X": 2.0, "M–Y": 2.39, "Y–H": 3.43, "X–H": 0.98}, "Bader_charges": {"M": 2.5, "X": -1.49, "Y": -0.83, "H": 0.64}, "Y's_neighbours_Å": "H 1.33, Al 2.26, Al 2.39, Al 2.39", "other_bonds_changed": {"made": {"Al–O": 6, "Al–S(Y)": 2}, "parted": {"Al–O(X)": 1, "Al–O": 5}}, "gap_at_Γ_eV": {"r²SCAN+rVV10": 4.1, "PBE0-D3(BJ)": 5.87}}, "atoms_about_M_in_the_products_Å": "Al(M) 0.00 0.00 0.00; O 0.34 -0.73 -1.64; O 1.83 0.04 0.29; O -0.88 -1.62 0.23; O -0.52 0.20 1.84; O(X) -1.60 0.60 -1.04; S(Y) 0.16 2.38 -0.14; H(H) -1.65 -0.03 -1.78; H -0.46 2.27 -1.32; Al -1.03 -1.52 1.95; Al -0.23 -2.41 -1.23; Al 2.36 1.71 0.51; Al 1.15 0.27 -2.76; Al -3.13 1.06 -0.35; O 1.56 1.84 -2.29; O 1.89 2.41 2.08; O -2.62 2.92 -0.10; Al -1.27 3.65 1.06; O -3.90 -0.46 -0.98; O -1.81 -0.88 -3.90; O 0.14 4.67 1.15", "rates": {"25 °C": {"free_energy_of_reaction_eV": 4.26}, "400 °C": {"free_energy_of_reaction_eV": 4.92}, "900 °C": {"free_energy_of_reaction_eV": 5.75}}}, "doubts": ["Some of these results are doubtful; see the notes after them."], "notes_on_the_results": {"doubts": ["With the gas taken from the path's start, the film relaxes to a form 0.90 eV over its first, so energies over the bare film may be too high by as much."]}}, {"cell": 3, "atoms_M_and_X": [17, 73], "chosen_for": "being typical", "outcome": "The path has one saddle. The molecule rests on another atom than M, and the barrier includes its move from there, where it may split more easily. M and X stay bonded in the products.", "over_the_free_gas_and_the_bare_film_eV": {"before the top": {"r²SCAN+rVV10": 2.3, "r²SCAN": 2.76, "rev-vdW-DF2": 2.24, "PBE0-D3(BJ)": 2.06}, "top": {"r²SCAN+rVV10": 4.21, "r²SCAN": 4.65, "rev-vdW-DF2": 4.32, "PBE0-D3(BJ)": 3.82}, "products": {"r²SCAN+rVV10": 3.09, "r²SCAN": 3.55, "rev-vdW-DF2": 3.02, "PBE0-D3(BJ)": 2.76}}, "barrier_eV": {"r²SCAN+rVV10": 1.91, "r²SCAN": 1.89, "rev-vdW-DF2": 2.08, "PBE0-D3(BJ)": 1.76}, "r²SCAN+rVV10": {"zero-point_energies_to_add_eV": {"before the top": 0.16, "top": 0.14, "products": 0.18}, "top's_imaginary_wavenumber_with_the_rest_of_the_film_held_per_cm": 409, "bare_film": {"M's_neighbours_Å": "O 1.72, O 1.75, O 1.79, O 1.79", "X's_neighbours_Å": "Al 1.75, Al 1.84, Al 1.93", "angles_at_X_from_M_degrees": [123, 132], "distances_Å": {"M–X": 1.75}, "Bader_charges": {"M": 2.48, "X": -1.67}, "gap_at_Γ_eV": {"r²SCAN+rVV10": 4.31, "PBE0-D3(BJ)": 6.23}}, "before the top": {"distances_Å": {"M–X": 1.75, "M–Y": 3.0, "Y–H": 1.35, "X–H": 2.96}, "Bader_charges": {"M": 2.48, "X": -1.67, "Y": -0.18, "H": 0.12}, "Y's_neighbours_Å": "H 1.34, H 1.35, Al 2.54", "other_bonds_changed": {"made": {"Al–O": 1, "Al–S(Y)": 1}}, "gap_at_Γ_eV": {"r²SCAN+rVV10": 4.21, "PBE0-D3(BJ)": 5.91}}, "top": {"distances_Å": {"M–X": 1.79, "M–Y": 3.01, "Y–H": 2.14, "X–H": 1.04}, "Bader_charges": {"M": 2.48, "X": -1.55, "Y": -0.69, "H": 0.58}, "other_bonds_changed": {"made": {"Al–O": 1, "Al–O(X)": 1, "Al–S(Y)": 2}}, "gap_at_Γ_eV": {"r²SCAN+rVV10": 3.4, "PBE0-D3(BJ)": 5.02}}, "products": {"distances_Å": {"M–X": 1.86, "M–Y": 2.66, "Y–H": 4.05, "X–H": 0.97}, "Bader_charges": {"M": 2.48, "X": -1.5, "Y": -0.73, "H": 0.62}, "Y's_neighbours_Å": "H 1.32, Al 2.47, Al 2.66, Al 2.82", "other_bonds_changed": {"made": {"Al–O": 1, "Al–S(Y)": 1}, "parted": {"Al–O": 1}}, "gap_at_Γ_eV": {"r²SCAN+rVV10": 3.38, "PBE0-D3(BJ)": 5.01}}, "atoms_about_M_at_the_top_Å": "Al(M) 0.00 0.00 0.00; O -0.16 1.37 -0.94; O -1.22 -0.95 -0.85; O 1.65 -0.49 0.42; O(X) -0.74 -0.27 1.60; H(H) -0.04 -1.03 1.64; Al -2.14 -1.67 0.58; Al -0.55 -1.29 -2.46; O 1.13 -1.68 -1.99; S(Y) 0.25 -2.92 0.68; Al 2.33 -1.01 2.08; O -3.20 -0.12 0.77; O 0.81 -1.40 3.08; Al -1.09 -1.20 3.24; Al -2.90 0.92 2.22; O -2.05 -2.39 2.23; H 0.04 -3.39 1.90; O -2.54 -0.18 3.59; Al 2.67 -3.77 0.50; O 1.87 -4.24 -1.11; O -0.79 -4.89 -1.26; Al 0.76 -5.53 -0.51; O 1.59 -5.25 1.24", "rates": {"25 °C": {"log10_prefactor_per_s": 13.0, "log10_rate_once_there_per_s": -19.3, "log10_rate_at_1_bar_per_s": -69.4, "its_range_over_the_methods": [-76.7, -62.6], "free_energy_of_reaction_eV": 3.77}, "400 °C": {"log10_prefactor_per_s": 13.1, "log10_rate_once_there_per_s": -1.2, "log10_rate_at_1_bar_per_s": -28.5, "its_range_over_the_methods": [-31.7, -25.5], "free_energy_of_reaction_eV": 4.43}, "900 °C": {"log10_prefactor_per_s": 13.2, "log10_rate_once_there_per_s": 5.0, "log10_rate_at_1_bar_per_s": -14.5, "its_range_over_the_methods": [-16.3, -12.8], "free_energy_of_reaction_eV": 5.26}}}}, {"cell": 3, "atoms_M_and_X": [22, 70], "chosen_for": "being typical", "outcome": "The path has one saddle. M and X stay bonded in the products.", "over_the_free_gas_and_the_bare_film_eV": {"before the top": {"r²SCAN+rVV10": 4.24, "r²SCAN": 4.65, "rev-vdW-DF2": 4.28, "PBE0-D3(BJ)": 3.87}, "top": {"r²SCAN+rVV10": 4.42, "r²SCAN": 4.82, "rev-vdW-DF2": 4.46, "PBE0-D3(BJ)": 4.06}, "products": {"r²SCAN+rVV10": 2.98, "r²SCAN": 3.39, "rev-vdW-DF2": 3.15, "PBE0-D3(BJ)": 2.54}}, "barrier_eV": {"r²SCAN+rVV10": 0.17, "r²SCAN": 0.17, "rev-vdW-DF2": 0.19, "PBE0-D3(BJ)": 0.19}, "r²SCAN+rVV10": {"zero-point_energies_to_add_eV": {"before the top": 0.19, "top": 0.08, "products": 0.19}, "top's_imaginary_wavenumber_with_the_rest_of_the_film_held_per_cm": 669, "bare_film": {"M's_neighbours_Å": "O 1.82, O 1.82, O 1.84, O 1.91, O 1.97", "X's_neighbours_Å": "Al 1.75, Al 1.79, Al 1.82", "angles_at_X_from_M_degrees": [118, 132], "distances_Å": {"M–X": 1.82}, "Bader_charges": {"M": 2.51, "X": -1.66}, "gap_at_Γ_eV": {"r²SCAN+rVV10": 4.31, "PBE0-D3(BJ)": 6.23}}, "before the top": {"distances_Å": {"M–X": 1.9, "M–Y": 2.54, "Y–H": 1.34, "X–H": 1.84}, "Bader_charges": {"M": 2.51, "X": -1.63, "Y": -0.07, "H": 0.04}, "Y's_neighbours_Å": "H 1.33, H 1.34, Al 2.49, Al 2.54, Al 2.63, Al 2.75, Al 2.90", "other_bonds_changed": {"made": {"Al–O": 6, "Al–S(Y)": 2, "Al(M)–O": 1}, "parted": {"Al(M)–O": 1, "Al–O": 2}}, "gap_at_Γ_eV": {"r²SCAN+rVV10": 4.43, "PBE0-D3(BJ)": 6.24}}, "top": {"distances_Å": {"M–X": 1.99, "M–Y": 2.52, "Y–H": 1.51, "X–H": 1.32}, "Bader_charges": {"M": 2.51, "X": -1.55, "Y": -0.45, "H": 0.34}, "other_bonds_changed": {"made": {"Al–O": 6, "Al–S(Y)": 2, "Al(M)–O": 1}, "parted": {"Al(M)–O": 1, "Al–O": 2}}, "gap_at_Γ_eV": {"r²SCAN+rVV10": 4.17, "PBE0-D3(BJ)": 5.94}}, "products": {"distances_Å": {"M–X": 2.01, "M–Y": 2.37, "Y–H": 2.53, "X–H": 0.99}, "Bader_charges": {"M": 2.5, "X": -1.52, "Y": -1.13, "H": 0.64}, "Y's_neighbours_Å": "H 1.38, Al 2.24, Al 2.37, Al 2.51, Al 2.81", "other_bonds_changed": {"made": {"Al–O": 7, "Al–S(Y)": 2, "Al(M)–O": 1}, "parted": {"Al(M)–O": 1, "Al–O": 2}}, "gap_at_Γ_eV": {"r²SCAN+rVV10": 3.59, "PBE0-D3(BJ)": 5.32}}, "atoms_about_M_at_the_top_Å": "Al(M) 0.00 0.00 0.00; O 0.33 -1.53 -0.89; O -0.94 0.44 -1.53; O 1.59 0.80 -0.58; O 1.00 -0.16 1.58; O(X) -1.69 0.15 1.05; H(H) -0.92 1.14 1.48; S(Y) -0.35 2.36 0.81; H -1.25 2.27 -0.17; Al 2.14 1.22 1.12; Al -0.58 -1.09 -2.45; Al 2.04 0.21 -2.13; Al -2.79 1.68 0.97; Al -3.02 -0.94 1.70; O 1.28 2.36 2.44; O -2.85 -2.18 0.51; O -0.80 3.55 -1.74; O -2.18 -1.61 3.11; O -3.99 0.62 1.63; O -1.06 1.16 4.17; Al 0.11 2.39 3.80; O -2.83 3.25 1.86; Al 1.85 3.99 1.83; O 0.36 4.85 1.01; Al -1.31 4.48 1.69", "rates": {"25 °C": {"log10_prefactor_per_s": 14.4, "log10_rate_once_there_per_s": 11.5, "log10_rate_at_1_bar_per_s": -71.9, "its_range_over_the_methods": [-78.8, -65.9], "free_energy_of_reaction_eV": 3.68}, "400 °C": {"log10_prefactor_per_s": 13.7, "log10_rate_once_there_per_s": 12.4, "log10_rate_at_1_bar_per_s": -29.8, "its_range_over_the_methods": [-32.8, -27.1], "free_energy_of_reaction_eV": 4.39}, "900 °C": {"log10_prefactor_per_s": 13.5, "log10_rate_once_there_per_s": 12.7, "log10_rate_at_1_bar_per_s": -15.3, "its_range_over_the_methods": [-17.1, -13.8], "free_energy_of_reaction_eV": 5.3}}}, "doubts": ["Some of these results are doubtful; see the notes after them."], "notes_on_the_results": {"doubts": ["With the gas taken from the path's start, the film relaxes to a form 0.14 eV over its first, so energies over the bare film may be too high by as much, and the barrier off by as much."]}}, {"cell": 3, "atoms_M_and_X": [37, 101], "chosen_for": "a low top and low products", "outcome": "The path has one saddle. The products' lowest form is 0.47 eV under the path's own end. M and X stay bonded in the products.", "over_the_free_gas_and_the_bare_film_eV": {"before the top": {"r²SCAN+rVV10": 0.47, "r²SCAN": 0.9, "rev-vdW-DF2": 0.62, "PBE0-D3(BJ)": 0.25}, "top": {"r²SCAN+rVV10": 0.79, "r²SCAN": 1.21, "rev-vdW-DF2": 0.96, "PBE0-D3(BJ)": 0.56}, "products": {"r²SCAN+rVV10": 0.09, "r²SCAN": 0.51, "rev-vdW-DF2": 0.32, "PBE0-D3(BJ)": -0.2}}, "barrier_eV": {"r²SCAN+rVV10": 0.32, "r²SCAN": 0.31, "rev-vdW-DF2": 0.33, "PBE0-D3(BJ)": 0.31}, "r²SCAN+rVV10": {"zero-point_energies_to_add_eV": {"before the top": 0.13, "top": 0.03, "products": 0.16}, "top's_imaginary_wavenumber_with_the_rest_of_the_film_held_per_cm": 552, "bare_film": {"M's_neighbours_Å": "O 1.81, O 1.83, O 1.83, O 1.88, O 2.08", "X's_neighbours_Å": "Al 1.79, Al 1.81, Al 1.88", "angles_at_X_from_M_degrees": [94, 131], "distances_Å": {"M–X": 1.88}, "Bader_charges": {"M": 2.51, "X": -1.67}, "gap_at_Γ_eV": {"r²SCAN+rVV10": 4.31, "PBE0-D3(BJ)": 6.23}}, "before the top": {"distances_Å": {"M–X": 1.9, "M–Y": 2.81, "Y–H": 1.33, "X–H": 2.41}, "Bader_charges": {"M": 2.51, "X": -1.67, "Y": -0.08, "H": 0.0}, "Y's_neighbours_Å": "H 1.33, H 1.34, Al 2.59, Al 2.81, Al 2.87", "other_bonds_changed": {"made": {"Al–S(Y)": 1}}, "gap_at_Γ_eV": {"r²SCAN+rVV10": 4.37, "PBE0-D3(BJ)": 6.26}}, "top": {"distances_Å": {"M–X": 2.07, "M–Y": 2.72, "Y–H": 1.56, "X–H": 1.3}, "Bader_charges": {"M": 2.51, "X": -1.56, "Y": -0.52, "H": 0.39}, "other_bonds_changed": {"made": {"Al–S(Y)": 1}}, "gap_at_Γ_eV": {"r²SCAN+rVV10": 4.3, "PBE0-D3(BJ)": 6.14}}, "products": {"distances_Å": {"M–X": 2.3, "M–Y": 2.55, "Y–H": 2.23, "X–H": 0.99}, "Bader_charges": {"M": 2.5, "X": -1.54, "Y": -0.96, "H": 0.64}, "Y's_neighbours_Å": "H 1.37, Al 2.53, Al 2.54, Al 2.55", "other_bonds_changed": {"made": {"Al–S(Y)": 2, "Al–O": 1}}, "gap_at_Γ_eV": {"r²SCAN+rVV10": 4.25, "PBE0-D3(BJ)": 6.03}}, "atoms_about_M_at_the_top_Å": "Al(M) 0.00 0.00 0.00; O -0.76 0.15 -1.64; O 0.88 -1.60 -0.03; O -1.50 -0.53 0.91; O 1.50 1.08 -0.83; O(X) 0.93 0.91 1.60; H(H) 0.16 1.88 1.21; S(Y) -0.99 2.50 0.36; H -1.78 1.73 1.12; Al 2.48 1.05 0.62; Al -2.33 1.02 -1.71; O 3.17 -0.46 1.15; O 0.01 -1.07 3.27; Al 0.98 0.36 3.36; O -3.39 0.97 -0.31; O 0.77 3.94 -1.05; O 2.67 0.04 3.71; O 0.28 1.60 4.41; O -0.84 3.74 3.19; Al -2.33 3.81 2.23; O -2.41 5.00 0.90", "rates": {"25 °C": {"log10_prefactor_per_s": 14.4, "log10_rate_once_there_per_s": 9.0, "log10_rate_at_1_bar_per_s": -9.4, "its_range_over_the_methods": [-16.5, -5.7], "free_energy_of_reaction_eV": 0.75}, "400 °C": {"log10_prefactor_per_s": 13.6, "log10_rate_once_there_per_s": 11.2, "log10_rate_at_1_bar_per_s": -1.8, "its_range_over_the_methods": [-5.0, -0.2], "free_energy_of_reaction_eV": 1.41}, "900 °C": {"log10_prefactor_per_s": 13.3, "log10_rate_once_there_per_s": 12.0, "log10_rate_at_1_bar_per_s": 1.0, "its_range_over_the_methods": [-0.8, 2.0], "free_energy_of_reaction_eV": 2.25}}}, "doubts": ["Some of these results are doubtful; see the notes after them."], "notes_on_the_results": {"doubts": ["The path's own end is only 0.19 eV under its top, so the way on to the products' lowest form may pass higher."]}}, {"cell": 3, "atoms_M_and_X": [41, 69], "chosen_for": "a low top", "outcome": "The path has one saddle. M and X stay bonded in the products.", "over_the_free_gas_and_the_bare_film_eV": {"before the top": {"r²SCAN+rVV10": 0.47, "r²SCAN": 0.9, "rev-vdW-DF2": 0.62, "PBE0-D3(BJ)": 0.25}, "top": {"r²SCAN+rVV10": 0.83, "r²SCAN": 1.25, "rev-vdW-DF2": 0.97, "PBE0-D3(BJ)": 0.62}, "products": {"r²SCAN+rVV10": 0.42, "r²SCAN": 0.85, "rev-vdW-DF2": 0.61, "PBE0-D3(BJ)": 0.14}}, "barrier_eV": {"r²SCAN+rVV10": 0.36, "r²SCAN": 0.36, "rev-vdW-DF2": 0.35, "PBE0-D3(BJ)": 0.37}, "r²SCAN+rVV10": {"zero-point_energies_to_add_eV": {"before the top": 0.13, "top": 0.03, "products": 0.17}, "top's_imaginary_wavenumber_with_the_rest_of_the_film_held_per_cm": 801, "bare_film": {"M's_neighbours_Å": "O 1.76, O 1.77, O 1.77, O 1.77", "X's_neighbours_Å": "Al 1.77, Al 1.80, Al 2.00", "angles_at_X_from_M_degrees": [91, 138], "distances_Å": {"M–X": 1.77}, "Bader_charges": {"M": 2.49, "X": -1.66}, "gap_at_Γ_eV": {"r²SCAN+rVV10": 4.31, "PBE0-D3(BJ)": 6.23}}, "before the top": {"distances_Å": {"M–X": 1.8, "M–Y": 2.57, "Y–H": 1.34, "X–H": 2.18}, "Bader_charges": {"M": 2.49, "X": -1.66, "Y": -0.08, "H": 0.02}, "Y's_neighbours_Å": "H 1.33, H 1.34, Al 2.57, Al 2.84, Al 2.86", "gap_at_Γ_eV": {"r²SCAN+rVV10": 4.37, "PBE0-D3(BJ)": 6.27}}, "top": {"distances_Å": {"M–X": 1.86, "M–Y": 2.58, "Y–H": 1.6, "X–H": 1.27}, "Bader_charges": {"M": 2.49, "X": -1.56, "Y": -0.55, "H": 0.42}, "other_bonds_changed": {"made": {"Al–S(Y)": 1}}, "gap_at_Γ_eV": {"r²SCAN+rVV10": 4.39, "PBE0-D3(BJ)": 6.16}}, "products": {"distances_Å": {"M–X": 1.89, "M–Y": 2.47, "Y–H": 2.34, "X–H": 0.98}, "Bader_charges": {"M": 2.49, "X": -1.53, "Y": -1.03, "H": 0.63}, "Y's_neighbours_Å": "H 1.38, Al 2.47, Al 2.49, Al 2.59", "other_bonds_changed": {"made": {"Al–S(Y)": 2, "Al–O": 1}}, "gap_at_Γ_eV": {"r²SCAN+rVV10": 4.15, "PBE0-D3(BJ)": 5.82}}, "atoms_about_M_at_the_top_Å": "Al(M) 0.00 0.00 0.00; O -1.13 0.94 0.97; O 1.48 -0.12 0.97; O -0.08 1.20 -1.31; O(X) -0.28 -1.75 0.58; H(H) 0.44 -1.96 -0.44; S(Y) 1.10 -1.47 -1.81; H 2.24 -0.92 -1.38; Al 1.03 -1.50 2.15; Al -1.49 2.53 0.37; Al -1.50 -2.62 1.66; O -1.85 -1.22 2.69; O -1.04 -2.89 -2.50; O -2.46 -3.06 -0.51; O -0.07 -2.94 2.73; Al -0.99 -4.09 -1.12; O 3.07 0.10 -3.26; O 3.26 -3.10 -0.60; O 0.80 -4.44 -1.26; Al 0.00 -2.86 -3.93; Al 2.31 -3.80 -2.09", "rates": {"25 °C": {"log10_prefactor_per_s": 14.4, "log10_rate_once_there_per_s": 8.4, "log10_rate_at_1_bar_per_s": -10.1, "its_range_over_the_methods": [-17.3, -6.6], "free_energy_of_reaction_eV": 1.09}, "400 °C": {"log10_prefactor_per_s": 13.6, "log10_rate_once_there_per_s": 10.9, "log10_rate_at_1_bar_per_s": -2.1, "its_range_over_the_methods": [-5.3, -0.5], "free_energy_of_reaction_eV": 1.76}, "900 °C": {"log10_prefactor_per_s": 13.4, "log10_rate_once_there_per_s": 11.9, "log10_rate_at_1_bar_per_s": 0.9, "its_range_over_the_methods": [-1.0, 1.8], "free_energy_of_reaction_eV": 2.62}}}}], "run_times": ["r²SCAN+rVV10 relaxation of the film alone, in VASP, 3 runs (110 atoms): 119 to 205 s each on 16 vCPUs (AMD EPYC, Intel Xeon).", "a search for the reaction's paths with the learned potential PET-MAD and D3(BJ), 3 runs (113 atoms): 6,801 to 7,982 s each on 8 vCPUs (Intel Xeon).", "r²SCAN+rVV10 search for the saddle and its two sides, in VASP, with the learned potential PET-MAD choosing the steps, 5 runs (113 atoms): 753 to 2,147 s each on 16 vCPUs (AMD EPYC, Intel Xeon).", "r²SCAN+rVV10 relaxation of the products, in VASP, with the learned potential PET-MAD choosing the steps, 5 runs (113 atoms): 129 to 215 s each on 16 vCPUs (AMD EPYC).", "single points in r²SCAN+rVV10, then rev-vdW-DF2, then r²SCAN, then PBE0-D3(BJ), in VASP, 16 runs (3 to 113 atoms): 213 to 1,749 s each on 16 vCPUs (AMD EPYC, Intel Xeon).", "r²SCAN+rVV10 vibrations of the reacting atoms, by finite differences, in VASP, 18 runs (110 to 113 atoms): 438 to 1,863 s each on 16 vCPUs (AMD EPYC, Intel Xeon).", "r²SCAN+rVV10 single points with no spin, opposed spins and as a triplet, in VASP, 9 runs (113 atoms): 356 to 694 s each on 16 vCPUs (AMD EPYC, Intel Xeon).", "r²SCAN+rVV10 relaxation of the film once the gas is taken out, in VASP, with the learned potential PET-MAD choosing the steps, 5 runs (110 atoms): 254 to 601 s each on 16 vCPUs (AMD EPYC, Intel Xeon).", "r²SCAN+rVV10 relaxation and vibrations of the free gas, in VASP (3 atoms): 383 s on 16 vCPUs (AMD EPYC)."]}